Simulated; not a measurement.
{"formula": "SrPd6Si6", "space_group": "Ibam", "property": "Bader charges", "method": {"name": "r²SCAN, with Bader's analysis of the density", "program": "our DFT code", "known_error": "In our tests on over 100 crystals, our DFT code's and VASP's mean charges of an element differed by 0.01 e in the median, and by about 0.3 e at most, in perchlorates, where our DFT code's match a calculation with all the electrons."}, "notes": ["Sites are numbered by element in the order of the structure's list, and are given only where an element's atoms differ by 0.05 e or more.", "A Bader charge is not an oxidation state: in a salt it's usually smaller, and in an alloy it also counts how the atoms share the space.", "Our own script averages the atoms' charges, and gives any maximum of the density on a bond between two like atoms of a non-metal or metalloid to those atoms.", "Electrons between the atoms, as in an electride, count as an atom's unless the density has a maximum there."], "structure": {"cell": {"a": 8.042, "b": 8.309, "c": 12.19}, "sites": [["Sr", "4a", 0, 0, 0.25], ["Pd", "8j", 0.1819, 0.0332, 0], ["Pd", "16k", 0.1382, 0.3584, 0.3193], ["Si", "8j", 0.0653, 0.7648, 0], ["Si", "16k", 0.1634, 0.3427, 0.117]], "relaxed_in": "r²SCAN", "starting_structure": "a calculated one from the Materials Project"}, "values": {"mean_charges_e": {"Sr": 1.42, "Pd": -0.67, "Si": 0.43}, "charges_of_unlike_sites_e": {"Si1": 0.33, "Si2": 0.48}, "mean_basin_volumes_Å3": {"Sr": 17.0, "Pd": 17.9, "Si": 13.2}}, "ground_state": {"method": "r²SCAN", "program": "our DFT code", "energy_above_hull_meV_per_atom": 0, "magnetic_order": "none"}, "run_times": {"this_property": ["Our DFT code, r²SCAN single point with Bader charges (26 atoms, 6×6×6 k-mesh): 48 s on 16 vCPUs (Intel Xeon)."]}}